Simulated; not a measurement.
{"series": "Core levels after adsorption of NH3 on monoclinic HfO₂(001)", "what_changes": "how the surface is ended", "about": "These values are gathered from the members' own records, and the series may have further members that aren't given here. A pair of members is compared in the methods that have both. The methods disagree on it if two put it in opposite orders, each by more than any stated margin, and it's otherwise too close to tell if one is within that margin. Signs are counted likewise. A percentage is null where the mean size is within the margin. Agreement between methods doesn't show that they're right.", "quantities": [{"quantity": "N 1s binding energy from the clean face's vacuum level, in eV", "methods_and_checks": ["Plane-wave PAW DFT in VASP 6.6.1, as the difference of total energies with and without a core hole, corrected on a surface for the hole's periodic images. Each functional takes the same structure, which r²SCAN+rVV10 in our DFT code relaxed, mostly from a learned potential's proposal. Each element's binding energies are tied to one measured line, so the functionals' agreement on their size shows little, and it's their changes between members that test them. The runs have a frozen core, and on our test molecules r²SCAN's 2p shifts of Al, Si, P and S were on average 6 to 7% larger than all-electron PySCF's, by up to 0.6 eV, and some metals' were off by as large a share or more. A small shift whose initial- and final-state parts nearly cancel can be off by a larger one. A member with unlike atoms of an element gives the sort that its note names. Unless the quantity names an element, that atom can be of another element from one member to the next, as the one that binds comes first. Outside metals each face has its own zero, its vacuum level, so a change of binding energy between faces includes that of their potentials, and spectra wouldn't show it as it stands. Members can differ in their site and coverage, and their own records have the known errors."], "members": [{"member": "bare monoclinic HfO₂(001)", "note": "1s of N in NH3, bonded to 3 H, and to Hf of the surface; its sort is unchecked against measurements", "r²SCAN": 406.02, "HSE06": 406.07, "PBEsol": 405.93}, {"member": "fluorinated monoclinic HfO₂(001), with 7.6 bridging F per nm²", "note": "1s of N in NH3, bonded to 3 H, and to Hf of the surface; its sort is unchecked against measurements", "r²SCAN": 406.27, "HSE06": 406.35, "PBEsol": 406.18}, {"member": "aminated monoclinic HfO₂(001), with 3.8 bridging NH₂ and 3.8 bridging OH per nm²", "note": "1s of N in NH3, bonded to 3 H, and to Hf of the surface; its sort is unchecked against measurements", "r²SCAN": 405.03, "HSE06": 405.07, "PBEsol": 404.93}, {"member": "hydroxylated monoclinic HfO₂(001), with 7.6 bridging OH per nm²", "note": "1s of N in NH3, bonded to 3 H, and to Hf of the surface; its sort is unchecked against measurements", "r²SCAN": 405.26, "HSE06": 405.31, "PBEsol": 405.16}], "agreement": {"margin": 0.1, "all methods": {"on_each_member's_sign": {"agree": 4, "disagree": 0}, "on_each_pair's_order": {"agree": 6, "disagree": 0}}, "HSE06 against r²SCAN": {"on_each_member's_sign": {"agree": 4, "disagree": 0}, "on_each_pair's_order": {"agree": 6, "disagree": 0}, "mean_difference": 0.055, "mean_absolute_difference_as_percent_of_the_mean_size": 0.0, "mean_absolute_difference_in_changes_between_members_as_percent_of_their_mean_size": 2.7}, "PBEsol against r²SCAN": {"on_each_member's_sign": {"agree": 4, "disagree": 0}, "on_each_pair's_order": {"agree": 6, "disagree": 0}, "mean_difference": -0.095, "mean_absolute_difference_as_percent_of_the_mean_size": 0.0, "mean_absolute_difference_in_changes_between_members_as_percent_of_their_mean_size": 0.9}}}, {"quantity": "shift from free NH3's N bonded to 3 H, in eV", "methods_and_checks": ["Plane-wave PAW DFT in VASP 6.6.1, as the difference of total energies with and without a core hole, corrected on a surface for the hole's periodic images. Each functional takes the same structure, which r²SCAN+rVV10 in our DFT code relaxed, mostly from a learned potential's proposal. Each element's binding energies are tied to one measured line, so the functionals' agreement on their size shows little, and it's their changes between members that test them. The runs have a frozen core, and on our test molecules r²SCAN's 2p shifts of Al, Si, P and S were on average 6 to 7% larger than all-electron PySCF's, by up to 0.6 eV, and some metals' were off by as large a share or more. A small shift whose initial- and final-state parts nearly cancel can be off by a larger one. A member with unlike atoms of an element gives the sort that its note names. Unless the quantity names an element, that atom can be of another element from one member to the next, as the one that binds comes first. Outside metals each face has its own zero, its vacuum level, so a change of binding energy between faces includes that of their potentials, and spectra wouldn't show it as it stands. Members can differ in their site and coverage, and their own records have the known errors."], "members": [{"member": "bare monoclinic HfO₂(001)", "note": "1s of N in NH3, bonded to 3 H, and to Hf of the surface; counted from free NH3's N bonded to 3 H; its sort is unchecked against measurements", "r²SCAN": 0.5, "HSE06": 0.55, "PBEsol": 0.41}, {"member": "fluorinated monoclinic HfO₂(001), with 7.6 bridging F per nm²", "note": "1s of N in NH3, bonded to 3 H, and to Hf of the surface; counted from free NH3's N bonded to 3 H; its sort is unchecked against measurements", "r²SCAN": 0.75, "HSE06": 0.83, "PBEsol": 0.66}, {"member": "aminated monoclinic HfO₂(001), with 3.8 bridging NH₂ and 3.8 bridging OH per nm²", "note": "1s of N in NH3, bonded to 3 H, and to Hf of the surface; counted from free NH3's N bonded to 3 H; its sort is unchecked against measurements", "r²SCAN": -0.49, "HSE06": -0.45, "PBEsol": -0.59}, {"member": "hydroxylated monoclinic HfO₂(001), with 7.6 bridging OH per nm²", "note": "1s of N in NH3, bonded to 3 H, and to Hf of the surface; counted from free NH3's N bonded to 3 H; its sort is unchecked against measurements", "r²SCAN": -0.26, "HSE06": -0.21, "PBEsol": -0.36}], "agreement": {"margin": 0.1, "all methods": {"on_each_member's_sign": {"agree": 4, "disagree": 0}, "on_each_pair's_order": {"agree": 6, "disagree": 0}}, "HSE06 against r²SCAN": {"on_each_member's_sign": {"agree": 4, "disagree": 0}, "on_each_pair's_order": {"agree": 6, "disagree": 0}, "mean_difference": 0.055, "mean_absolute_difference_as_percent_of_the_mean_size": 11.0, "mean_absolute_difference_in_changes_between_members_as_percent_of_their_mean_size": 2.7}, "PBEsol against r²SCAN": {"on_each_member's_sign": {"agree": 4, "disagree": 0}, "on_each_pair's_order": {"agree": 6, "disagree": 0}, "mean_difference": -0.095, "mean_absolute_difference_as_percent_of_the_mean_size": 19.0, "mean_absolute_difference_in_changes_between_members_as_percent_of_their_mean_size": 0.9}}}, {"quantity": "shift from the substrate's own line, of a surface atom that the species has changed, in eV", "methods_and_checks": ["Plane-wave PAW DFT in VASP 6.6.1, as the difference of total energies with and without a core hole, corrected on a surface for the hole's periodic images. Each functional takes the same structure, which r²SCAN+rVV10 in our DFT code relaxed, mostly from a learned potential's proposal. Each element's binding energies are tied to one measured line, so the functionals' agreement on their size shows little, and it's their changes between members that test them. The runs have a frozen core, and on our test molecules r²SCAN's 2p shifts of Al, Si, P and S were on average 6 to 7% larger than all-electron PySCF's, by up to 0.6 eV, and some metals' were off by as large a share or more. A small shift whose initial- and final-state parts nearly cancel can be off by a larger one. A member with unlike atoms of an element gives the sort that its note names. Unless the quantity names an element, that atom can be of another element from one member to the next, as the one that binds comes first. Outside metals each face has its own zero, its vacuum level, so a change of binding energy between faces includes that of their potentials, and spectra wouldn't show it as it stands. Members can differ in their site and coverage, and their own records have the known errors."], "members": [{"member": "bare monoclinic HfO₂(001)", "note": "4f7/2 of surface Hf bonded to 5 O, and to N of the species; its sort is unchecked against measurements", "r²SCAN": 0.02, "HSE06": 0.02, "PBEsol": 0.03}, {"member": "fluorinated monoclinic HfO₂(001), with 7.6 bridging F per nm²", "note": "4f7/2 of surface Hf bonded to 4 O and 2 F, and to N of the species; its sort is unchecked against measurements", "r²SCAN": 0.05, "HSE06": 0.04, "PBEsol": 0.06}, {"member": "aminated monoclinic HfO₂(001), with 3.8 bridging NH₂ and 3.8 bridging OH per nm²", "note": "4f7/2 of surface Hf bonded to 5 O and N, and to N of the species; its sort is unchecked against measurements", "r²SCAN": -0.18, "HSE06": -0.19, "PBEsol": -0.17}, {"member": "hydroxylated monoclinic HfO₂(001), with 7.6 bridging OH per nm²", "note": "4f7/2 of surface Hf bonded to 6 O, and to N of the species; its sort is unchecked against measurements", "r²SCAN": -0.01, "HSE06": -0.02, "PBEsol": -0.01}], "agreement": {"margin": 0.1, "all methods": {"on_each_member's_sign": {"agree": 1, "disagree": 0, "too_close_to_tell": 3}, "on_each_pair's_order": {"agree": 3, "disagree": 0, "too_close_to_tell": 3}}, "HSE06 against r²SCAN": {"on_each_member's_sign": {"agree": 1, "disagree": 0, "too_close_to_tell": 3}, "on_each_pair's_order": {"agree": 3, "disagree": 0, "too_close_to_tell": 3}, "mean_difference": -0.0075, "mean_absolute_difference_as_percent_of_the_mean_size": null, "mean_absolute_difference_in_changes_between_members_as_percent_of_their_mean_size": 4.2}, "PBEsol against r²SCAN": {"on_each_member's_sign": {"agree": 1, "disagree": 0, "too_close_to_tell": 3}, "on_each_pair's_order": {"agree": 3, "disagree": 0, "too_close_to_tell": 3}, "mean_difference": 0.0075, "mean_absolute_difference_as_percent_of_the_mean_size": null, "mean_absolute_difference_in_changes_between_members_as_percent_of_their_mean_size": 4.2}}}]}